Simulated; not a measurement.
{"formula": "Sc3Se4", "space_group": "C2/m", "property": "surface energy and work function", "of": {"face": "(0 0 1)", "termination": "Se, with Sc at 0.74 Å beneath it as cut"}, "method": {"name": "r²SCAN on a slab", "program": "dft", "known_error": "In our r²SCAN tests, work functions were 0.2 eV too low on average and up to 0.7 (37 faces of 16 crystals), and five elements' mean surface energies within 21% of measurement; compounds' are untested."}, "notes": ["The surface stress is rough: in our test on one face of a metal, it went from 0.8 to 1.9 N/m with the mesh and the thickness.", "The cut breaks 8.1 Sc–Se (2.67 Å) bonds per nm², for the two new faces together.", "The slab is bare and stoichiometric. A learned potential (PET-OMat) chose its cut and starting positions, from which r²SCAN relaxed it. A reconstruction may have been missed, and no other thickness was tried."], "structure": {"cell": {"a": 12.784, "b": 3.842, "c": 6.662, "beta": 101.11}, "sites": [["Sc", "2a", 0, 0, 0], ["Sc", "4i", 0.2483, 0, 0.7438], ["Se", "4i", 0.1271, 0, 0.3695], ["Se", "4i", 0.3759, 0, 0.1259]], "relaxed_in": "r²SCAN", "starting_structure": "a guess, made by putting other elements into another crystal's structure, and relaxing or resizing it with learned potentials", "slab": {"atoms": 14, "thickness_A": 13.1, "surface_cell": {"a": 3.84, "b": 6.67, "gamma": 73.3}}}, "values": {"surface_energy_J_per_m2": 0.45, "work_function_eV": 4.15, "tensile_surface_stress_averaged_over_directions_N_per_m": 0.2, "outer_atoms_move_out_from_slab_middle_A": {"Se": -0.02}}, "ground_state": {"method": "r²SCAN", "program": "dft", "energy_above_hull_meV_per_atom": 0, "magnetic_order": "none"}, "run_times": {"this_property": ["The learned potential PET-OMat, first guess at the structure, which DFT may not use (7 atoms): 11 s on 4 vCPUs (AMD EPYC).", "The learned potential PET-OMat, screening and relaxations of candidate slabs, 3 runs (at most 112 atoms): from 44 s (1 face) to 2.2 min (16 faces) on 16 vCPUs, summing to 3.7 min.", "r²SCAN relaxation in a fixed cell, 3 runs (cell with vacuum): from 14 s (14 atoms, 60 k-points, 5 steps) to 50 s (28 atoms, 25 k-points, 5 steps) on 16 vCPUs, summing to 1.9 min.", "r²SCAN single point, 6 runs: from 22 s (14 atoms, 135 k-points, cell with vacuum) to 47 s (14 atoms, 704 k-points) on 16 vCPUs, summing to 3.5 min.", "Together these used 2.4 vCPU-hours.", "These runs were for 3 cuts of its faces together."]}}